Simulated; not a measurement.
{"formula": "Cs3NpCl6", "space_group": "C2/m", "property": "magnetic ground state among collinear orders", "method": {"name": "r²SCAN+U (U = 1 eV on Np)", "program": "dft", "known_error": "Our tests don't give its error for the magnetic order of a compound of Np or Pu, and it can choose the wrong order, or give one to a crystal that really has none."}, "notes": ["The moments are spins alone, and a site's is that within a sphere whose radius is about 0.4 of its atom's shortest bond.", "The values with spin–orbit coupling rest on a further run, with no atom moved and the spins started along c. All the others leave it out. A small change in an actinide's spin doesn't show that the coupling matters little.", "The moments on neptunium are the spins alone, without the orbital moment, which opposes the spin and is usually as large or larger. The real moments on neptunium, and their order, may be quite different, or they may vanish.", "With spin–orbit coupling a gap in r²SCAN+U is usually too narrow, so it needn't be nearer the real one than the gap without."], "caution": "Some of these results are doubtful; see the notes after them.", "structure": {"cell": {"a": 13.97, "b": 8.064, "c": 8.511, "beta": 122.25}, "sites": [["Cs", "2a", 0, 0, 0], ["Cs", "4i", 0.2417, 0, 0.7276], ["Np", "2d", 0, 0.5, 0.5], ["Cl", "4i", 0.2869, 0, 0.178], ["Cl", "8j", 0.073, 0.2634, 0.3542]], "relaxed_in": "r²SCAN+U (U = 1 eV on Np)", "starting_structure": "a calculated one from the Alexandria database"}, "values": {"magnetic_order": "ferromagnetic", "kind_of_order_is_decided_in_this_method": false, "net_moment_μB_per_formula_unit": 4.0, "magnetisation_T": 0.11, "site_moments_μB": {"Np": 3.7}, "with_spin_orbit": {"sizes_of_spin_moments_μB": {"Np": 3.57}, "net_spin_moment_μB_per_formula_unit": 3.88}, "without_it_on_the_same_k_points": {"sizes_of_spin_moments_μB": {"Np": 3.7}, "net_spin_moment_μB_per_formula_unit": 4.0}}, "ground_state": {"method": "r²SCAN+U", "program": "dft", "energy_above_hull_meV_per_atom": 27}, "notes_on_the_results": {"notes": ["The crystal lies 27 meV per atom above another structure of this formula, one built by analogy with a form of Cs₃PrCl₆, in space group C2/c.", "The magnetic order is undecided, since the lowest states are too close to rank with confidence. One of them has opposed spins and no net moment, and the values are for another. The spins lie 8.1 Å or more apart and hardly couple, so they would be paramagnetic at all but the lowest temperatures.", "This is the lowest state found from six collinear starts. With the full k-points, and relaxed only where that promised a gain, the best other state, in which the share of Np–Np pairs that are opposed is 2/3 at 8.06 Å and none at 8.51 Å, lies within 0.1 meV per Np of it.", "The electrons with a U may settle in several states, and this is the lowest that a search found in this cell."]}}